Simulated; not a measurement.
{"formula": "Cu8O8(NO3)", "space_group": "Fmm2", "property": "magnetic ground state among collinear orders", "method": {"name": "r²SCAN", "program": "dft", "known_error": "On oxides and halides that come out as metals without a U in our tests, it told rightly whether a magnet has a net moment or is an antiferromagnet in 25 of 44, and gave moments to 32 of 38 that have no magnetic order. Its competing phases and elements may have used any of our builds. Put on one zero, their energies agreed within 0.13 meV per atom in nine of ten, but about one magnetic run in fifty ended in another state."}, "notes": ["The moments are spins alone, and a site's is that within a sphere whose radius is about 0.4 of its atom's shortest bond.", "A label such as Cu1 counts that element's sites, in the structure's order.", "The polarisation is averaged over about 0.1 eV.", "Without a U, r²SCAN can turn an insulating oxide or halide with moments into a metal.", "r²SCAN can give a metal moments that are too large, or that the real one lacks, and can choose the wrong order."], "caution": "Some of these results are doubtful; see the notes after them.", "structure": {"cell": {"a": 8.898, "b": 9.325, "c": 10.124}, "sites": [["Cu", "4a", 0, 0, 0], ["Cu", "4a", 0, 0, 0.2346], ["Cu", "8b", 0.25, 0.25, 0.1145], ["Cu", "8c", 0, 0.2482, 0.8621], ["Cu", "8d", 0.2492, 0, 0.3641], ["N", "4a", 0, 0, 0.6252], ["O", "4a", 0, 0, 0.7497], ["O", "8c", 0, 0.1168, 0.5655], ["O", "16e", 0.1483, 0.1431, 0.2566], ["O", "16e", 0.148, 0.14, 0.9735]], "relaxed_in": "r²SCAN", "starting_structure": "a calculated one from the Materials Project"}, "values": {"magnetic_order": "ferrimagnetic", "kind_of_order_is_decided_in_this_method": false, "net_moment_μB_per_formula_unit": 1.0, "magnetisation_T": 0.055, "site_moments_μB": {"Cu1": 0.19, "Cu2": 0.4, "Cu3": -0.52, "Cu4": [0.6, -0.6], "Cu5": 0.52, "O3": [0.14, -0.01], "O4": [0.11, -0.04]}, "spin_polarisation_at_fermi_level_percent": 98, "whole_band_gap_of_the_insulating_spin_eV": 0.27, "list_of_orders": [{"order": "the ground state's order (spins opposed in none of the Cu1–Cu2 pairs at 2.37 Å, none of the Cu2–Cu5 pairs at 2.58 Å, half of the Cu2–Cu4 pairs at 2.68 Å and half of the Cu3–Cu4 pairs at 3.35 Å)", "energy_meV_per_magnetic_atom": -3.0}, {"order": "spins opposed in none of the Cu1–Cu2 pairs at 2.37 Å, none of the Cu2–Cu5 pairs at 2.58 Å, none of the Cu2–Cu4 pairs at 2.68 Å and all of the Cu3–Cu4 pairs at 3.35 Å", "energy_meV_per_magnetic_atom": 0}, {"order": "spins opposed in all of the Cu1–Cu2 pairs at 2.37 Å, none of the Cu2–Cu5 pairs at 2.58 Å, none of the Cu2–Cu4 pairs at 2.68 Å and all of the Cu3–Cu4 pairs at 3.35 Å", "energy_meV_per_magnetic_atom": 2.8}]}, "ground_state": {"method": "r²SCAN", "program": "dft", "energy_above_hull_meV_per_atom": 50}, "notes_on_the_results": {"notes": ["By their coarse meshes of k-points, the list's energies can be several meV off.", "The magnetic order is undecided, since the lowest states are too close to rank with confidence. One of them has a net moment of 3.0 μB per formula unit, and the values are for another. Spins are parallel out to 2.58 Å, and opposed in half of the Cu2–Cu4 pairs at 2.68 Å and in half of the Cu4–Cu5 pairs at 3.22 Å. That leaves out the Cu atoms with smaller moments.", "This is the lowest state found from 60 collinear starts. The list's distances and energies, per magnetic atom, are from rougher runs with fewer k-points, on the structure relaxed from parallel spins. With the two compared states relaxed and with the full k-points, this state lies 3.9 meV per magnetic atom below the state that parallel spins led to. Some spins of a parallel start turned over by themselves, so there is no relaxed parallel state to compare with. The list leaves out further states, from +5.2 up. The atoms that count as magnetic here are 7/8 of the Cu.", "It is a half-metal, with its gap in the minority spin."]}}